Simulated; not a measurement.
{"formula": "AgSc2S4", "space_group": "Fd-3m", "property": "optical response and colour of a metal", "method": {"name": "r²SCAN", "program": "dft", "known_error": "In our tests on 21 metals, its reflectance near 633 nm missed the measured one by 4 percentage points in the median, but by 19 to 28 in copper, TiN and AuAl₂, and in an earlier test by 38 in VN."}, "notes": ["The spectrum is that of independent particles, without local fields or spin–orbit coupling. The free electrons' damping isn't calculated, but taken as 0.1 eV. The transitions between bands are smeared by 0.1 eV, and their lifetimes, which would smooth peaks and dips, are left out.", "A reflectance is a flat surface's at normal incidence, and the colour is that of its mirror reflection in daylight. They and ε are means over polarisations. The film is free-standing and has that mean ε, and the sunlight is AM1.5G. The sphere is far smaller than the wavelength, and a value for a range is a mean over photon energy.", "The lowest plasmon is taken as the first energy at which ε₁ rises through zero with an ε₂ under 2, or under 5 if that zero is sharp. The strongest peak of energy loss can lie far higher."], "structure": {"origin_choice": 2, "cell": {"a": 10.68}, "sites": [["Ag", "8a", 0.125, 0.125, 0.125], ["Sc", "16d", 0.5, 0.5, 0.5], ["S", "32e", 0.2594, 0.2594, 0.2594]], "relaxed_in": "r²SCAN", "starting_structure": "a calculated one from the Alexandria database"}, "values": {"unscreened_plasma_energy_of_free_electrons_eV": 2.56, "lowest_plasmon_eV": 1.47, "interband_onset_eV": null, "width_of_clear_window_above_plasmon_eV": 0.0, "reflectance_percent": {"450 nm": 21, "550 nm": 15, "633 nm": 11, "650 nm": 11}, "permittivity_at_633_nm": {"ε1": 3.7, "ε2": 1.3}, "interband_ε2": {"0.5 eV": 30, "0.75 eV": 12, "1 eV": 4.7, "1.25 eV": 2.5, "1.5 eV": 1.4, "2 eV": 1.2, "3 eV": 2.8, "5 eV": 4.6}, "colour_CIELAB": {"L*": 44, "a*": 4, "b*": -15, "C*": 16}, "sunlight_absorbed_by_an_opaque_piece_percent": 69, "daylight_through_a_10_nm_film_percent": 84, "absorption_of_a_small_sphere_in_water_um2_per_um3": {"400 to 700 nm": 3.8, "700 to 1350 nm": 21}, "mean_interband_ε2_from_800_to_2500_nm": 8.0}, "ground_state": {"method": "r²SCAN", "program": "dft", "energy_above_hull_meV_per_atom": 75, "magnetic_order": "none"}, "notes_on_the_results": {"notes": ["With the transitions between bands, the lowest plasmon lies at 1.47 eV, where the mean ε₁ rises through zero and ε₂, with the free electrons' part, is 1.7.", "Up to 8 eV, the mean ε₂ of the transitions between bands has local peaks of 1.6 at 2.2 eV, 11 at 3.5 eV and 9.2 at 5.9 eV. It is already over 1 at 0.3 eV, the lowest energy that is looked at, so no onset is given. But it falls under 1 higher up. Counting only energies below 5 eV, it stays there longest from 2.37 eV, and that stretch ends at 2.87 eV. It is over 1 at the plasmon, so no clear window, in which it would stay under 1, opens there.", "Between 0.5 and 5 eV, a small sphere of it in water absorbs with its most prominent peak at 1.20 eV, where its cross-section for each volume is 42 μm² per μm³ and ε is −3.0 + 3.0i. The sphere's plasmon needs ε₁ near −3.5 and a small ε₂."]}, "run_times": {"this_property": ["r²SCAN single point with independent-particle optics (14 atoms, 6×6×6 k-mesh, 173 bands, k·p interpolation between the k-points): 51 s on 4 vCPUs (AMD EPYC)."]}}